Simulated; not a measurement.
{"material": "amorphous Ga₅₀Sn₅₀ oxide", "family": "amorphous oxide semiconductors", "design": {"base": "Sn", "second": "Ga", "second_percent": 50, "third": null, "third_percent": 0, "fourth": null, "fourth_percent": 0}, "nominal_atomic_percent": {"Ga": 18.18, "O": 63.64, "Sn": 18.18}, "method": "One cell of this glass, which learned potentials quenched from the melt and DFT then relaxed. One cell's values scatter about the glass's. Springs kept the hot anions from pairing. So fast a quench leaves more disorder than a real glass has, and the composition may really crystallise or unmix. VASP then calculated the cells in r²SCAN+rVV10 at one k-point, without spin. A cell counts as relaxed if no force is over 0.15 eV/Å. A learned potential proposes how the ions follow a strain or a field, and directions in which it slides are pinned. That can leave one cell's modulus a fifth too high. The moduli are Voigt's averages, an upper bound. Neighbours are counted within 1.32 times the cation's usual distance to its three nearest anions, and their means are over the cations. The mean bond length averages each kind of bond's median. The formation energy is from the elements' crystals and molecules, whose runs had their own cutoff and k-meshes, with no correction. The electrons' responses are plain r²SCAN's. ε∞ is from our DFT code, by perturbation theory on a 3×3×3 mesh, with the cells as VASP had relaxed them. The ions' part of κ is VASP's, with Born charges from a finite field at one k-point. The spectrum is VASP's, of independent electrons on a 3×3×3 mesh, with the empty bands raised by HSE06's shift. Tauc's line is fitted where α is 30,000 to 200,000 per cm, and no gap is given where it ends well below the cells' lowest transitions. The index is at 633 nm, from our DFT code's ε∞, with that spectrum's dispersion.", "check_against_measurements": {"summary": "Against measurements on dense films and bulk glasses of oxides and oxynitrides, this method's mean error, and its root-mean-square error in a change, were: density 1% low and 5% (45 cases); Young's modulus 18% low and 21% (29 cases); index 1% high and 3% (34 cases); dielectric constant κ 3% low and 37% (76 cases); Tauc gap 13% low and 23% (31 cases, and 1 with no value). Over amorphous materials of all sorts, they were 1% high and 2% for 50 bond lengths, and 1% high and 13% for 53 coordination numbers. No formation energy or thermal conductivity was compared. Those cases had ε∞ from VASP's finite field at one k-point, so the index and κ with our DFT code's ε∞ haven't been compared with measurements.", "properties": {"density": {"bar": "met", "least_change_taken_as_resolved": "12%"}, "Young's modulus": {"bar": "missed, with an error in a change of 21% (23% among films), against a bar of 11% and 64% for predicting no change", "least_change_taken_as_resolved": "26%"}, "refractive index": {"bar": "missed, with an error in a change of 4.1% among films, against a bar of 3.5% and 19% for predicting no change", "least_change_taken_as_resolved": "7%"}, "dielectric constant κ": {"bar": "missed, with an error in a change of 37% (45% among films), against a bar of 15% and 90% for predicting no change", "least_change_taken_as_resolved": "57%"}, "mean bond length": {"bar": "missed, with an error in a change of 2.7% among films, against a bar of 2% and 22% for predicting no change", "least_change_taken_as_resolved": "4%"}, "mean coordination number": {"bar": "missed, with an error in a change of 13% (15% among films), against a bar of 10% and 69% for predicting no change", "least_change_taken_as_resolved": "17%"}}}, "atoms_in_the_cell": {"Ga": 18, "O": 63, "Sn": 18}, "density_g_per_cm3": 5.823, "youngs_modulus_gpa": 129.702, "mean_coordination": 5.194, "mean_bond_length_angstrom": 1.986, "formation_energy_ev_per_atom": -1.844, "static_dielectric_constant": 11.973, "refractive_index": 2.02, "tauc_gap_ev": 2.66, "bulk_modulus_gpa": 109.684, "shear_modulus_gpa": 49.774, "electronic_dielectric_constant": 3.909, "hse06_gap_between_levels_at_gamma_ev": 2.32, "failures": [], "structure_from_the_learned_potential": {"cubic_cell_side_angstrom": 10.8, "positions_angstrom": {"Ga": [[9.66, 8.393, 7.01], [4.123, 4.102, 2.403], [5.112, 7.12, 3.227], [0.239, 9.94, 3.249], [5.648, 2.038, 6.991], [5.984, 8.235, 8.848], [5.256, 9.797, 5.743], [3.911, 6.91, 0.642], [8.399, 10.739, 4.971], [1.322, 8.795, 0.105], [2.311, 2.86, 0.008], [10.089, 3.215, 5.227], [2.65, 0.298, 2.129], [5.095, 6.942, 6.288], [8.799, 3.17, 2.818], [1.134, 9.828, 8.279], [1.163, 3.16, 2.521], [8.284, 0.38, 1.882]], "O": [[2.631, 3.75, 3.457], [1.42, 0.452, 3.869], [1.701, 0.644, 7.298], [6.51, 10.713, 4.712], [8.408, 4.153, 7.802], [5.064, 6.437, 8.147], [3.945, 3.149, 0.864], [0.698, 9.004, 6.696], [7.773, 7.765, 1.03], [9.804, 9.25, 8.647], [9.261, 10.406, 0.494], [1.497, 1.68, 1.342], [10.501, 2.723, 3.453], [7.653, 7.272, 8.774], [6.821, 9.565, 9.973], [3.371, 2.629, 9.234], [2.066, 7.173, 0.756], [3.333, 9.682, 5.216], [3.732, 5.426, 10.16], [4.484, 0.71, 6.466], [8.51, 4.084, 4.49], [3.882, 1.013, 3.511], [4.664, 8.147, 10.185], [4.14, 5.888, 2.191], [10.669, 3.238, 7.224], [5.565, 8.712, 7.148], [9.279, 2.154, 1.141], [9.119, 1.959, 9.476], [1.0, 10.511, 10.004], [6.683, 4.935, 10.102], [0.463, 4.652, 5.094], [8.194, 4.472, 1.667], [1.024, 5.771, 9.225], [4.515, 5.277, 5.109], [9.338, 1.516, 5.764], [5.71, 3.44, 2.998], [3.736, 10.777, 0.695], [1.333, 4.211, 0.989], [6.512, 2.391, 10.632], [5.131, 8.006, 4.78], [5.583, 3.633, 7.978], [8.547, 9.322, 6.014], [4.712, 8.287, 1.896], [10.11, 6.572, 6.803], [3.162, 7.183, 6.748], [9.627, 4.901, 10.114], [8.901, 7.021, 4.111], [6.772, 5.882, 6.201], [7.829, 1.676, 3.237], [2.078, 8.372, 9.122], [0.871, 2.519, 9.642], [2.472, 2.695, 5.885], [6.443, 0.073, 1.894], [2.007, 6.472, 4.474], [6.079, 2.667, 5.316], [7.083, 1.09, 7.549], [0.523, 8.406, 4.189], [6.591, 6.022, 3.282], [10.406, 5.918, 2.258], [9.277, 10.386, 3.313], [10.459, 7.792, 0.092], [2.377, 4.698, 7.386], [1.317, 9.757, 1.761]], "Sn": [[10.549, 1.106, 10.673], [10.259, 5.094, 8.133], [5.045, 3.61, 9.977], [6.829, 5.414, 8.15], [2.595, 4.691, 5.33], [2.069, 8.232, 5.486], [2.746, 0.786, 5.361], [0.452, 5.923, 0.401], [8.152, 3.507, 10.654], [8.723, 2.082, 7.583], [6.475, 4.541, 4.692], [8.695, 8.634, 10.233], [8.324, 6.416, 2.316], [10.733, 6.414, 4.244], [1.871, 2.632, 7.848], [5.372, 9.703, 0.639], [5.851, 1.448, 3.526], [2.892, 6.445, 8.599]]}}, "structure_relaxed_by_dft": {"cubic_cell_side_angstrom": 10.786, "positions_angstrom": {"Ga": [[9.64, 8.373, 6.996], [4.125, 4.091, 2.407], [5.1, 7.116, 3.22], [0.242, 9.927, 3.234], [5.62, 2.034, 6.994], [5.98, 8.229, 8.836], [5.236, 9.785, 5.727], [3.899, 6.904, 0.641], [8.384, 10.721, 4.958], [1.322, 8.789, 0.098], [2.314, 2.862, 0.004], [10.075, 3.208, 5.243], [2.659, 0.303, 2.123], [5.091, 6.935, 6.28], [8.796, 3.173, 2.824], [1.118, 9.81, 8.259], [1.165, 3.15, 2.526], [8.281, 0.39, 1.873]], "O": [[2.637, 3.733, 3.463], [1.41, 0.468, 3.858], [1.669, 0.645, 7.272], [6.495, 10.702, 4.706], [8.39, 4.128, 7.802], [5.063, 6.434, 8.15], [3.955, 3.134, 0.863], [0.697, 8.967, 6.671], [7.759, 7.772, 1.033], [9.806, 9.258, 8.628], [9.268, 10.39, 0.49], [1.489, 1.673, 1.33], [10.493, 2.714, 3.469], [7.671, 7.267, 8.762], [6.822, 9.566, 9.963], [3.381, 2.6, 9.207], [2.055, 7.157, 0.756], [3.312, 9.672, 5.19], [3.725, 5.405, 10.144], [4.458, 0.709, 6.455], [8.506, 4.088, 4.506], [3.878, 1.021, 3.506], [4.665, 8.139, 10.18], [4.141, 5.877, 2.183], [10.661, 3.231, 7.215], [5.541, 8.715, 7.147], [9.275, 2.152, 1.144], [9.116, 1.944, 9.466], [1.017, 10.509, 9.986], [6.674, 4.937, 10.096], [0.466, 4.652, 5.096], [8.174, 4.472, 1.667], [1.021, 5.757, 9.211], [4.52, 5.268, 5.107], [9.306, 1.499, 5.77], [5.722, 3.436, 2.996], [3.745, 0.004, 0.678], [1.338, 4.211, 0.994], [6.51, 2.388, 10.61], [5.121, 8.011, 4.772], [5.574, 3.642, 7.968], [8.5, 9.304, 6.021], [4.684, 8.304, 1.907], [10.09, 6.549, 6.795], [3.151, 7.159, 6.728], [9.614, 4.892, 10.101], [8.885, 7.022, 4.111], [6.777, 5.883, 6.2], [7.831, 1.672, 3.251], [2.082, 8.354, 9.1], [0.864, 2.537, 9.624], [2.478, 2.695, 5.878], [6.435, 0.087, 1.886], [2.021, 6.454, 4.438], [6.086, 2.662, 5.325], [7.039, 1.065, 7.58], [0.522, 8.381, 4.161], [6.583, 6.015, 3.285], [10.383, 5.901, 2.257], [9.26, 10.356, 3.301], [10.439, 7.778, 0.081], [2.386, 4.69, 7.382], [1.334, 9.738, 1.755]], "Sn": [[10.554, 1.111, 10.667], [10.246, 5.073, 8.124], [5.038, 3.61, 9.963], [6.829, 5.416, 8.147], [2.594, 4.688, 5.326], [2.07, 8.208, 5.456], [2.728, 0.789, 5.351], [0.448, 5.913, 0.401], [8.147, 3.507, 10.645], [8.679, 2.055, 7.585], [6.476, 4.537, 4.699], [8.687, 8.637, 10.216], [8.304, 6.418, 2.317], [10.714, 6.398, 4.236], [1.871, 2.628, 7.836], [5.367, 9.697, 0.639], [5.848, 1.45, 3.522], [2.885, 6.432, 8.584]]}}, "run_times": ["r²SCAN response to a field in our DFT code, 4 runs (99 atoms): 26 to 29 s each on one H100."]}